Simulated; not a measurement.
{"formula": "CeAg2Ge2", "space_group": "I4/mmm", "property": "relaxed structure and formation energy", "method": {"name": "r²SCAN", "program": "dft", "known_error": "On alloys and other crystals with few anions or none in our tests, it missed measured formation enthalpies by 0.05 eV per atom and volumes by 1.5% on average."}, "notes": ["The hull is built from a list of measured and predicted phases of these elements, in the same method. Most of those were relaxed by a learned potential and then loosely by DFT, which in a few left the potential's cell as it was.", "In our tests the cohesive energies of 22 transition metals missed by 0.4 eV per atom on average, and a compound carries its elements' errors in proportion.", "The states at the Fermi level are averaged over about 0.1 eV.", "The formation energy is relative to fcc Ce, fcc Ag and diamond Ge.", "Our list of phases has no other structure of this formula, so none was compared.", "r²SCAN leaves the 4f electron of trivalent Ce at the Fermi level, which can make an insulator a metal. A partly filled 4f shell has several states in r²SCAN, and a calculation can end in one that is up to 0.1 eV per atom above the lowest.", "r²SCAN can give a metal moments that are too large, or that the real one lacks, and can choose the wrong order.", "The moment on Ce is the spin alone, without the orbital moment, which opposes the spin and is usually larger."], "caution": "Some of these results are doubtful; see the notes after them.", "values": {"formation_energy_eV_per_atom": -0.454, "energy_above_hull_meV_per_atom": 0, "cohesive_energy_eV_per_atom": 3.95, "band_gap_eV": 0.0, "states_at_fermi_level_per_eV_per_atom": 0.28, "unenhanced_sommerfeld_coefficient_mJ_per_K2_per_mol_of_atoms": 0.66, "density_g_per_cm3": 8.12, "volume_Å3_per_atom": 20.5, "magnetic_order": "ferromagnetic", "kind_of_order_is_decided_in_this_method": false, "net_moment_μB_per_formula_unit": 0.93, "dimensions_of_bonding": 3, "is_polar": false, "nearest_neighbours_Å": {"Ge–Ge": 2.44, "Ag–Ge": 2.65, "Ce–Ge": 3.28}, "neighbours": {"Ce": "8 Ge at 3.28 Å and 8 Ag at 3.50 Å", "Ag": "4 Ge at 2.65 Å, 4 Ag at 3.05 Å and 4 Ce at 3.50 Å", "Ge": "1 Ge at 2.44 Å, 4 Ag at 2.65 Å and 4 Ce at 3.28 Å"}, "lowest_mixture_of_other_formulas": [{"formula": "CeAgGe2", "space_group": "Cmcm", "share_of_atoms": 0.8, "formation_energy_eV_per_atom": -0.528, "structure_is_by_analogy": true}, {"formula": "Ag", "share_of_atoms": 0.2}], "energy_above_that_mixture_meV_per_atom": -32}, "measured": ["Measured at an unlisted temperature: a = 4.300 Å and c = 10.980 Å (Rauchschwalbe et al., Journal of the Less Common Metals, 1985; COD 1509772). The relaxed volume is 1.0% larger. In the measured cell, the relaxed fractional coordinates put every atom within 0.11 Å of its measured place. One Ge atom's nearest Ge in the measured crystal lies at 2.64 Å, and in the relaxed one those two lie 2.44 Å apart. Either the calculation or the measurement may be at fault, since published coordinates are often much less sure than the cell.", "The measured magnetic order is antiferromagnetic, by heat capacity, at low temperature (Böhm et al., Journal of Magnetism and Magnetic Materials, 1988).", "The measured ordered moment of its Ce atoms is about 1.23 μB, in an amplitude-modulated spin-density wave, at 1.5 K, by neutron diffraction, on a single crystal (Singh et al., arXiv:1009.0037, 2010). In Ce the orbital moment opposes the spin and is often the larger, so the measured moment can't be compared with a calculated spin, and any nearness of the two is chance.", "The measured Néel temperature is 4.6 K, by resistivity, heat capacity and susceptibility, on a single crystal (Thamizhavel et al., arXiv:cond-mat/0611197, 2006).", "The measured direction of the moments is along a, at 2 K, by magnetisation, on a single crystal (Thamizhavel et al., arXiv:cond-mat/0611197, 2006).", "The measured resistivity is 106 μΩ cm, along c, at 295 K, by direct-current resistivity measurement, on a single crystal (Thamizhavel et al., arXiv:cond-mat/0611197, 2006).", "The measured resistivity is 52 μΩ cm, in the basal plane, for a current along a, at 295 K, by direct-current resistivity measurement, on a single crystal (Thamizhavel et al., arXiv:cond-mat/0611197, 2006).", "A real order can be non-collinear, or repeat over a longer distance than any of the few arrangements that are calculated.", "An ordered moment that is measured by neutrons includes the orbital part, and in an antiferromagnet is lowered by zero-point fluctuations of the spins, while a calculated one is the spin within a sphere.", "Measured: band gap 0 eV (metallic, no gap).", "Measured: saturation moment per atom 0.32 μB (in a saturating field, along a, 2 K, SQUID magnetisation at 70 kOe along [100]).", "Measured: volume 20.30 Å³/atom (diffraction)."], "structure": {"cell": {"a": 4.308, "c": 11.046}, "sites": [["Ce", "2a", 0, 0, 0], ["Ag", "4d", 0, 0.5, 0.25], ["Ge", "4e", 0, 0, 0.3897]], "relaxed_in": "r²SCAN", "before_relaxation": {"source": "a measured one from the Crystallography Open Database", "space_group": "I4/mmm", "cell": {"a": 4.3, "c": 10.98}, "sites": [["Ce", "2a", 0, 0, 0], ["Ag", "4d", 0, 0.5, 0.25], ["Ge", "4e", 0, 0, 0.38]]}}, "notes_on_the_results": {"notes": ["DFT reaches this structure both by itself and after a learned potential has taken the relaxation's first steps. No distortion of lower symmetry was looked for, except any that an order of spins or orbitals brings, so the crystal may be unstable against one.", "Another state ties with parallel spins, which are shown by convention.", "The relaxed crystal is itself among the listed phases, one from the Materials Project, and the Materials Project or the COD lists a sample in its space group.", "The magnetic order is undecided, since the lowest states are too close to rank with confidence.", "The magnetic order is in doubt, since the runs that ranked the orders may have filled the orbitals differently.", "An earlier run with moments ended about 35 meV per atom below the ground state that is given, in a state of the electrons that the final runs didn't find again. So the crystal's energy is probably too high by about that, and the differences between its magnetic orders are in doubt.", "Its electrons could fill whole bands, but these overlap the next by at least 1.71 eV."]}, "run_times": {"relaxation_and_ground_state": ["r²SCAN single point, 7 runs: from 13 s (5 atoms, 100 k-points, spin-polarised) to 95 s (10 atoms, 256 k-points, spin-polarised, light settings) on 4 vCPUs (AMD EPYC), summing to 5.1 min.", "r²SCAN single point, 7 runs (spin-polarised): from 25 s (10 atoms, 288 k-points, light settings) to 7.3 min (10 atoms, 448 k-points) on 16 vCPUs (AMD EPYC), summing to 18 min.", "r²SCAN relaxation, 2 runs (5 atoms, spin-polarised): 42 s (147 k-points, 5 steps) and 2.0 min (400 k-points, 7 steps) on 4 vCPUs (AMD EPYC).", "r²SCAN relaxation, 3 runs (spin-polarised): from 61 s to 6.2 min (both of those: 10 atoms, 200 k-points, 4 steps) on 16 vCPUs (AMD EPYC), summing to 8.3 min.", "r²SCAN single point with band energies (5 atoms, 864 k-points, bands at 184 k-points, spin-polarised): 30 s on 16 vCPUs (AMD EPYC).", "Together these used 7.7 vCPU-hours."]}}